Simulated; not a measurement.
{"formula": "Mg2C3", "space_group": "Pnnm", "property": "point defect", "of": {"defect": "C vacancy", "site": ["C", "4g", 0.207, 0.8827, 0]}, "method": {"name": "DD-RSH-CAM supercell at one k-point, with the atoms held where r²SCAN left them after a search in PBEsol, and corrected for its size", "program": "VASP 6.6.1, with our DFT code for the band gap and the permittivities, and pydefect 0.10.1 for the correction", "known_error": "This sort of defect wasn't checked systematically, but donors' levels deeper than 0.1 eV were 0.4 eV from measured ones on average, and anion vacancies' 0.2 eV."}, "notes": ["The remaining notes are on the crystal's structure and ground state.", "The gap in r²SCAN is typically 20 to 30% too narrow, by our tests."], "caution": "Some of these results are doubtful; see the notes after them.", "values": {"host_band_gap_eV": 2.96, "stable_charges": [2, 1, 0, -1], "transition_levels": [{"charges": "+2/+1", "above_valence_band_eV": 1.08, "below_conduction_band_eV": 1.88}, {"charges": "+1/0", "above_valence_band_eV": 1.33, "below_conduction_band_eV": 1.63}, {"charges": "0/-1", "above_valence_band_eV": 2.89, "below_conduction_band_eV": 0.07}]}, "structure": {"cell": {"a": 5.264, "b": 6.401, "c": 3.718}, "sites": [["Mg", "4g", 0.3917, 0.2089, 0], ["C", "2a", 0, 0, 0], ["C", "4g", 0.207, 0.8827, 0]], "relaxed_in": "r²SCAN", "starting_structure": "a calculated one from the Materials Project"}, "ground_state": {"method": "r²SCAN", "program": "our DFT code", "energy_above_hull_meV_per_atom": 59, "magnetic_order": "none"}, "notes_on_the_results": {"notes": ["Charges from +2 to −2 were calculated, in a supercell of 80 atoms whose images lie 10.5 Å apart. There, at one mean-value k-point, away from Γ, VASP relaxed ten defect structures with PBEsol, and then, with r²SCAN, the best at each charge that the defect held. A relaxation stops, often at its first step in the second functional, once it is predicted to gain under 4 meV more in the first or 8 meV in the second, and that gain is counted. One that runs out of steps may have up to 50 meV left. The size correction (after Kumagai and Oba) uses a static permittivity of 6.7 to 14.2 by axis. Of two sites it is on the one that is lowest at a charge of 0, by 0.60 eV in PBEsol. Its other charges were started only there, and on another site its levels may differ.", "VASP then ran DD-RSH-CAM on five of the defect's structures and on the perfect cell, with the atoms held. Those are the states that were stable in r²SCAN or might become so, and the hybrid hasn't tested any other charge. The valence-band top is the perfect cell's highest level, moved by r²SCAN's step from its k-point to the true top, and the gap of 3.0 eV is DD-RSH-CAM's by our DFT code. DD-RSH-CAM's share of exact exchange falls from 100% at short range to 19% at long range, which is the inverse of the crystal's electronic permittivity, and is half way between at 0.4 Å.", "As the Fermi level rises through the gap, the defect's charge goes from +2 to +1, then 0, then −1. (+2/+1) lies 1.08 eV above the valence-band top and 1.88 eV below the conduction-band bottom. (+1/0) lies 1.33 eV above the valence-band top and 1.63 eV below the conduction-band bottom. (0/−1) lies 2.89 eV above the valence-band top and 0.07 eV below the conduction-band bottom.", "Counting from the valence-band top, the study from r²SCAN's energies, in HSE06's gap of 2.4 eV, has (+2/+1) at 0.88 eV; (+1/0) at 1.16 eV. That puts (+2/+1) 1.54 eV and (+1/0) 1.26 eV below HSE06's conduction-band bottom.", "At a charge of 0, its nearest C (at first 1.32 Å away) moves about 0.55 Å outwards. At a charge of −1, with one unpaired electron and 57% of the atoms' spin on two C, its nearest C (at first 1.32 Å away) moves about 0.35 Å outwards. At a charge of +1, with one unpaired electron and 57% of the atoms' spin on one C and three Mg, its nearest C (at first 1.32 Å away) moves about 0.35 Å outwards. At a charge of +2, its nearest C (at first 1.32 Å away) moves about 0.25 Å inwards.", "At a charge of 0, DD-RSH-CAM leaves a force of 1.1 eV/Å, net of any in the perfect cell, on an atom, so that state might gain up to some tenths of an eV by relaxing.", "The level (0/−1) lies so near the conduction-band bottom that the charge −1 may not be stable."]}, "run_times": {"this_property": ["Our DFT code, r²SCAN DFPT permittivity and Born charges with their ground state (10 atoms, 120 k-points, further k-points of its own for the field's response): 8 s on 16 vCPUs (AMD EPYC).", "Our DFT code, RPA@r²SCAN dielectric matrix at one q-point with its ground state (10 atoms, 4 k-points, 1,124 empty bands, 150 eV screening cutoff): 13 s on 16 vCPUs (AMD EPYC).", "Our DFT code, DD-RSH-CAM single point (10 atoms, 90 k-points): 23 s on 16 vCPUs (AMD EPYC).", "Our DFT code, DD-RSH-CAM's screened stand-in single point with band energies (10 atoms, 90 k-points, bands at 3 k-points): 57 s on 16 vCPUs (Intel Xeon).", "Our DFT code, r²SCAN single point (10 atoms, 72 k-points): 3 s on 4 vCPUs (AMD EPYC 9R45).", "Our DFT code, HSE06 single point with band energies (10 atoms, 90 k-points, bands at 3 k-points): 19 s on 16 vCPUs (AMD EPYC).", "Our DFT code, r²SCAN single point with band energies (10 atoms, 192 k-points, bands at 4 k-points): 8 s on 4 vCPUs (Intel Xeon Platinum 8259CL).", "Our DFT code, r²SCAN DFPT Γ-point phonons, permittivity and Born charges with their ground state (10 atoms, 120 k-points, further k-points of its own for the field's response): 36 s on 4 vCPUs (AMD EPYC).", "pydefect, finite-size charge corrections, 16 runs: 2 to 3 s each on 4 vCPUs, summing to 35 s.", "Its runs, timed or not, include those on the perfect crystal, and the semilocal search for the defect's structures."]}}